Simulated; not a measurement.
{"formula": "AgGa0.367In0.633O2", "space_group": "R-3m", "property": "random alloy", "of": {"alloy": "AgGa1-xInxO2", "x": 0.633}, "method": {"name": "r²SCAN on a special quasirandom cell of 120 atoms, at 0 K and without the entropy of mixing; the gap is HSE06's without spin–orbit coupling, self-consistent on one k-point, plus what a dense mesh adds in the end members, and with degenerate band edges averaged", "program": "The DFT code, and icet 4.0 for the arrangement", "known_error": "In our tests on 80 compounds of Cu or Ag, HSE06 missed the measured gap by 0.35 eV on average, and was usually too narrow; in 15 alloys, mostly of tetrahedral semiconductors, its bowing was 0.2 eV off on average."}, "notes": ["The distances are means over each shared site's 6 nearest atoms.", "The formation energy is relative to fcc Ag, tetragonal In, α-Ga and O₂ molecules.", "Our list of phases has no other structure of this formula, so none was compared.", "Coordinates of k are in the reciprocal axes of the conventional cell."], "structure": {"cell": {"a": 3.172, "c": 18.828}, "sites": [["Ag", "3a", 0, 0, 0], [{"Ga": 0.367, "In": 0.633}, "3b", 0, 0, 0.5], ["O", "6c", 0, 0, 0.1109]], "relaxed_in": "r²SCAN", "starting_structure": "one between the relaxed AgGaO2 and AgInO2, both begun in the structure of AgGaO2, which is a calculated one from the Open Quantum Materials Database"}, "values": {"band_gap_eV": 1.71, "band_gap_with_spin_orbit_eV": 1.7, "gap_type": "indirect", "valence_top_at": "zone-boundary point k = (0, 0.5, 1)", "conduction_bottom_at": "Γ", "least_direct_gap_at_the_points_calculated_eV": 2.77, "bowing_at_this_x_eV": 0.28, "end_members_gaps_in_this_structure_eV": {"AgGaO2": 2.02, "AgInO2": 1.62}, "mixing_energy_meV_per_atom": 19.4, "interaction_parameter_eV_per_shared_site": 0.335, "formation_energy_eV_per_atom": -1.289, "density_g_per_cm3": 7.23, "volume_Å3_per_atom": 13.68, "volume_above_vegards_law_percent": -0.1, "mean_nearest_neighbour_distances_Å": {"Ga–O": 2.02, "In–O": 2.17}}, "ground_state": {"method": "r²SCAN", "program": "dft", "energy_above_hull_meV_per_atom": 19}, "notes_on_the_results": {"notes": ["The structure is the supercell's average, in AgGaO2's symmetry, and the atoms lie up to 0.24 Å from its sites. A learned potential took the relaxation's first steps, and DFT finished it."]}, "run_times": {"this_property": ["r²SCAN single point, 12 runs: from 2 s (4 atoms, 256 k-points, light settings) to 6 s (4 atoms, 240 k-points) on 4 vCPUs, summing to 53 s.", "r²SCAN relaxation, 2 runs (4 atoms): 5 s (256 k-points, 6 steps) and 7 s (432 k-points, 5 steps) on 4 vCPUs.", "r²SCAN relaxation (120 atoms, 2×2×2 k-mesh, 4 steps): 1.7 min on 16 vCPUs (AMD EPYC).", "r²SCAN single point with band energies, 6 runs (4 atoms): from 4 s (30 k-points, bands at 4 k-points) to 9 s (400 k-points, bands at 214 k-points) on 4 vCPUs (AMD EPYC), summing to 35 s.", "r²SCAN single point with band energies (120 atoms, 1 k-point, bands at 16 k-points): 90 s on 16 vCPUs (AMD EPYC).", "The learned potential PET-MAD, first guess at the structure, which DFT may not use (4 atoms): 13 s on 4 vCPUs (AMD EPYC).", "The learned potential PET-MAD, relaxations of the shaken end members, with the choice of their supercell (120 atoms): 59 s on 4 vCPUs (AMD EPYC).", "HSE06 single point with band energies, 4 runs (4 atoms, bands at 4 k-points): from 7 s (30 k-points) to 14 s (432 k-points) on 16 vCPUs (AMD EPYC), summing to 39 s.", "icet and the learned potential PET-MAD, search for a special quasirandom structure, and its relaxation to start DFT from (120 atoms): 43 s on 4 vCPUs (Intel Xeon).", "r²SCAN+SOC single point with band energies, 2 runs (4 atoms, 30 k-points, bands at 4 k-points): 6 s each on 4 vCPUs (AMD EPYC).", "HSE06 single point with unfolded bands (120 atoms, 1 k-point, bands at 4 k-points): 29 min on 32 vCPUs (AMD EPYC).", "Together these used 17 vCPU-hours.", "Its runs, timed or not, include those on its pure end members."]}}